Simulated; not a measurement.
{"formula": "C11H8Br2", "space_group": "P-1", "property": "orbital make-up of the electronic states", "method": {"name": "r²SCAN+rVV10, with Löwdin's projections of the states", "program": "our DFT code", "known_error": "In our tests on 61 crystals, our DFT code and VASP agreed within 0.05 eV on a centre and 1 point on a share nine times in ten, but another choice of orbitals often changes a share by 10 to 60% of itself, and typically moves a centre by 0.1 eV, or by 0.3 for an early metal's d and 0.7 for a metal's p."}, "notes": ["Our DFT code projects the states on free atoms' orbitals, made orthogonal by Löwdin's method, and our own script averages over energy, so counts and shares are approximate.", "A shell's centre is the mean energy of the middle 80% of its filled states, over all its element's atoms, and its marks are the means around their 10% and 90% points. Its count includes its share of the bonds, so a formally empty shell has one too.", "Energies are from the valence-band top, and states are counted down to −12 eV, or −17 for C 2p and Br 4p. A shell may have gaps between its marks, so its centre is a mean and needn't be a level. Weight in a distant band can pull a mark far out, and the centre too.", "The shares of the highest filled and the lowest empty state are means over any states that are degenerate with them. Those within 0.3 eV can differ, since a flatter band nearby can outweigh that state.", "The rest of the states lies in shells that aren't named, such as most elements' outer s, or in no orbital, as between the atoms.", "These states are calculated without spin–orbit coupling, which would split Br 4p.", "The remaining notes are on the crystal's structure and ground state.", "In a crystal of molecules, the gap in r²SCAN+rVV10 was typically 35 to 45% narrower than by G₀W₀ in our tests."], "values": {"filled_shells": {"C 2p": {"electrons_per_atom": 3.1, "centre_eV": null, "lower_mark_eV": null, "upper_mark_eV": -1.4}, "H 1s": {"electrons_per_atom": 0.7, "centre_eV": -5.93, "lower_mark_eV": -9.7, "upper_mark_eV": -3.2}, "Br 4p": {"electrons_per_atom": 5.1, "centre_eV": -2.58, "lower_mark_eV": -5.7, "upper_mark_eV": -1.4}}, "shares_within_0.3_eV_of_the_valence_band_top_percent": {"C 2p": 89, "Br 4p": 9, "the rest": 1}, "shares_within_0.3_eV_of_the_conduction_band_bottom_percent": {"C 2p": 80, "Br 4p": 13, "the rest": 7}, "shares_of_the_highest_filled_state_percent": {"C 2p": 90, "Br 4p": 9, "the rest": 1}, "shares_of_the_lowest_empty_state_percent": {"C 2p": 81, "Br 4p": 11, "the rest": 7}}, "structure": {"cell": {"a": 6.816, "b": 8.274, "c": 8.528, "alpha": 91.63, "beta": 101.11, "gamma": 94.83}, "sites": [["C", "2i", 0.017, 0.146, 0.2693], ["C", "2i", 0.03, 0.2894, 0.8605], ["C", "2i", 0.0388, 0.7819, 0.8788], ["C", "2i", 0.0908, 0.2146, 0.0075], ["C", "2i", 0.1444, 0.6336, 0.1736], ["C", "2i", 0.1928, 0.0735, 0.3056], ["C", "2i", 0.207, 0.5488, 0.3226], ["C", "2i", 0.2184, 0.7052, 0.9157], ["C", "2i", 0.2709, 0.1387, 0.0487], ["C", "2i", 0.2686, 0.6333, 0.0582], ["C", "2i", 0.3206, 0.07, 0.1943], ["H", "2i", 0.0821, 0.8497, 0.6455], ["H", "2i", 0.0839, 0.5031, 0.3778], ["H", "2i", 0.2333, 0.0177, 0.4193], ["H", "2i", 0.304, 0.454, 0.3082], ["H", "2i", 0.3137, 0.7021, 0.8277], ["H", "2i", 0.3699, 0.1349, 0.9638], ["H", "2i", 0.4056, 0.5728, 0.0862], ["H", "2i", 0.4585, 0.0109, 0.2235], ["Br", "2i", 0.1982, 0.2861, 0.7063], ["Br", "2i", 0.3798, 0.6992, 0.4916]], "relaxed_in": "r²SCAN+rVV10", "starting_structure": "a measured one from the Crystallography Open Database"}, "ground_state": {"method": "r²SCAN+rVV10", "program": "our DFT code", "energy_above_hull_meV_per_atom": 139, "magnetic_order": "none"}, "notes_on_the_results": {"notes": ["Part of C 2p lies far down, among the s bands, which pull its lower mark down to −12.0 eV, and can pull its centre too, which comes out at −5.58 eV, so neither is given as a value."]}, "run_times": {"this_property": ["Our DFT code, r²SCAN+rVV10 single point with density of states (42 atoms, 36 k-points, 441-point k-mesh for the density of states): 79 s on 16 vCPUs (AMD EPYC)."]}}